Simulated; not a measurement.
{"series": "Core levels after adsorption of EtSH on monoclinic HfO₂(-111)", "what_changes": "how the surface is ended", "about": "These values are gathered from the members' own records, and the series may have further members that aren't given here. A pair of members is compared in the methods that have both. The methods disagree on it if two put it in opposite orders, each by more than any stated margin, and it's otherwise too close to tell if one is within that margin. Signs are counted likewise. A percentage is null where the mean size is within the margin. Agreement between methods doesn't show that they're right.", "quantities": [{"quantity": "S 2p3/2 binding energy from the clean face's vacuum level, in eV", "methods_and_checks": ["Plane-wave PAW DFT in VASP 6.6.1, as the difference of total energies with and without a core hole, corrected on a surface for the hole's periodic images. Each functional takes the same structure, which r²SCAN+rVV10 in our DFT code relaxed, mostly from a learned potential's proposal. Each element's binding energies are tied to one measured line, so the functionals' agreement on their size shows little, and it's their changes between members that test them. The runs have a frozen core, and on our test molecules r²SCAN's 2p shifts of Al, Si, P and S were on average 6 to 7% larger than all-electron PySCF's, by up to 0.6 eV, and some metals' were off by as large a share or more. A small shift whose initial- and final-state parts nearly cancel can be off by a larger one. A member with unlike atoms of an element gives the sort that its note names. Unless the quantity names an element, that atom can be of another element from one member to the next, as the one that binds comes first. Outside metals each face has its own zero, its vacuum level, so a change of binding energy between faces includes that of their potentials, and spectra wouldn't show it as it stands. Members can differ in their site and coverage, and their own records have the known errors."], "members": [{"member": "bare monoclinic HfO₂(-111)", "note": "2p3/2 of S in EtSH, bonded to H and C, and to Hf of the surface; its sort is unchecked against measurements", "r²SCAN": 168.39, "HSE06": 168.45, "PBEsol": 168.39}, {"member": "fluorinated monoclinic HfO₂(-111), with 18.3 F per nm²", "note": "2p3/2 of S in EtSH, bonded to H and C, and to Hf of the surface; its sort is unchecked against measurements", "r²SCAN": 169.81, "HSE06": 169.88, "PBEsol": 169.78}, {"member": "hydroxylated monoclinic HfO₂(-111), with 2.3 terminal OH and 2.3 bridging OH per nm²", "note": "2p3/2 of S in EtSH, bonded to H and C, and to Hf of the surface; its sort is unchecked against measurements", "r²SCAN": 168.17, "HSE06": 168.24, "PBEsol": 168.16}, {"member": "hydroxylated monoclinic HfO₂(-111), with 2.3 terminal OH, 2.3 bridging OH and 2.3 H₂O per nm²", "note": "2p3/2 of S in EtSH, bonded to H and C, and to Hf of the surface; its sort is unchecked against measurements", "r²SCAN": 168.71, "HSE06": 168.77, "PBEsol": 168.67}], "agreement": {"margin": 0.1, "all methods": {"on_each_member's_sign": {"agree": 4, "disagree": 0}, "on_each_pair's_order": {"agree": 6, "disagree": 0}}, "HSE06 against r²SCAN": {"on_each_member's_sign": {"agree": 4, "disagree": 0}, "on_each_pair's_order": {"agree": 6, "disagree": 0}, "mean_difference": 0.065, "mean_absolute_difference_as_percent_of_the_mean_size": 0.0, "mean_absolute_difference_in_changes_between_members_as_percent_of_their_mean_size": 0.8}, "PBEsol against r²SCAN": {"on_each_member's_sign": {"agree": 4, "disagree": 0}, "on_each_pair's_order": {"agree": 6, "disagree": 0}, "mean_difference": -0.02, "mean_absolute_difference_as_percent_of_the_mean_size": 0.0, "mean_absolute_difference_in_changes_between_members_as_percent_of_their_mean_size": 2.7}}}, {"quantity": "shift from free EtSH's S bonded to H and C, in eV", "methods_and_checks": ["Plane-wave PAW DFT in VASP 6.6.1, as the difference of total energies with and without a core hole, corrected on a surface for the hole's periodic images. Each functional takes the same structure, which r²SCAN+rVV10 in our DFT code relaxed, mostly from a learned potential's proposal. Each element's binding energies are tied to one measured line, so the functionals' agreement on their size shows little, and it's their changes between members that test them. The runs have a frozen core, and on our test molecules r²SCAN's 2p shifts of Al, Si, P and S were on average 6 to 7% larger than all-electron PySCF's, by up to 0.6 eV, and some metals' were off by as large a share or more. A small shift whose initial- and final-state parts nearly cancel can be off by a larger one. A member with unlike atoms of an element gives the sort that its note names. Unless the quantity names an element, that atom can be of another element from one member to the next, as the one that binds comes first. Outside metals each face has its own zero, its vacuum level, so a change of binding energy between faces includes that of their potentials, and spectra wouldn't show it as it stands. Members can differ in their site and coverage, and their own records have the known errors."], "members": [{"member": "bare monoclinic HfO₂(-111)", "note": "2p3/2 of S in EtSH, bonded to H and C, and to Hf of the surface; counted from free EtSH's S bonded to H and C; its sort is unchecked against measurements", "r²SCAN": -0.78, "HSE06": -0.74, "PBEsol": -0.82}, {"member": "fluorinated monoclinic HfO₂(-111), with 18.3 F per nm²", "note": "2p3/2 of S in EtSH, bonded to H and C, and to Hf of the surface; counted from free EtSH's S bonded to H and C; its sort is unchecked against measurements", "r²SCAN": 0.64, "HSE06": 0.69, "PBEsol": 0.56}, {"member": "hydroxylated monoclinic HfO₂(-111), with 2.3 terminal OH and 2.3 bridging OH per nm²", "note": "2p3/2 of S in EtSH, bonded to H and C, and to Hf of the surface; counted from free EtSH's S bonded to H and C; its sort is unchecked against measurements", "r²SCAN": -1.0, "HSE06": -0.95, "PBEsol": -1.05}, {"member": "hydroxylated monoclinic HfO₂(-111), with 2.3 terminal OH, 2.3 bridging OH and 2.3 H₂O per nm²", "note": "2p3/2 of S in EtSH, bonded to H and C, and to Hf of the surface; counted from free EtSH's S bonded to H and C; its sort is unchecked against measurements", "r²SCAN": -0.46, "HSE06": -0.42, "PBEsol": -0.54}], "agreement": {"margin": 0.1, "all methods": {"on_each_member's_sign": {"agree": 4, "disagree": 0}, "on_each_pair's_order": {"agree": 6, "disagree": 0}}, "HSE06 against r²SCAN": {"on_each_member's_sign": {"agree": 4, "disagree": 0}, "on_each_pair's_order": {"agree": 6, "disagree": 0}, "mean_difference": 0.045, "mean_absolute_difference_as_percent_of_the_mean_size": 6.3, "mean_absolute_difference_in_changes_between_members_as_percent_of_their_mean_size": 0.8}, "PBEsol against r²SCAN": {"on_each_member's_sign": {"agree": 4, "disagree": 0}, "on_each_pair's_order": {"agree": 6, "disagree": 0}, "mean_difference": -0.0625, "mean_absolute_difference_as_percent_of_the_mean_size": 8.7, "mean_absolute_difference_in_changes_between_members_as_percent_of_their_mean_size": 2.9}}}, {"quantity": "C 1s binding energy from the clean face's vacuum level, in eV", "methods_and_checks": ["Plane-wave PAW DFT in VASP 6.6.1, as the difference of total energies with and without a core hole, corrected on a surface for the hole's periodic images. Each functional takes the same structure, which r²SCAN+rVV10 in our DFT code relaxed, mostly from a learned potential's proposal. Each element's binding energies are tied to one measured line, so the functionals' agreement on their size shows little, and it's their changes between members that test them. The runs have a frozen core, and on our test molecules r²SCAN's 2p shifts of Al, Si, P and S were on average 6 to 7% larger than all-electron PySCF's, by up to 0.6 eV, and some metals' were off by as large a share or more. A small shift whose initial- and final-state parts nearly cancel can be off by a larger one. A member with unlike atoms of an element gives the sort that its note names. Unless the quantity names an element, that atom can be of another element from one member to the next, as the one that binds comes first. Outside metals each face has its own zero, its vacuum level, so a change of binding energy between faces includes that of their potentials, and spectra wouldn't show it as it stands. Members can differ in their site and coverage, and their own records have the known errors."], "members": [{"member": "bare monoclinic HfO₂(-111)", "note": "1s of C in EtSH, bonded to 2 H, C and S; its sort is unchecked against measurements", "r²SCAN": 290.94, "HSE06": 290.99, "PBEsol": 290.9}, {"member": "fluorinated monoclinic HfO₂(-111), with 18.3 F per nm²", "note": "1s of C in EtSH, bonded to 2 H, C and S; its sort is unchecked against measurements", "r²SCAN": 291.53, "HSE06": 291.58, "PBEsol": 291.49}, {"member": "hydroxylated monoclinic HfO₂(-111), with 2.3 terminal OH and 2.3 bridging OH per nm²", "note": "1s of C in EtSH, bonded to 2 H, C and S; its sort is unchecked against measurements", "r²SCAN": 290.45, "HSE06": 290.5, "PBEsol": 290.41}, {"member": "hydroxylated monoclinic HfO₂(-111), with 2.3 terminal OH, 2.3 bridging OH and 2.3 H₂O per nm²", "note": "1s of C in EtSH, bonded to 2 H, C and S; its sort is unchecked against measurements", "r²SCAN": 290.58, "HSE06": 290.64, "PBEsol": 290.54}], "agreement": {"margin": 0.1, "all methods": {"on_each_member's_sign": {"agree": 4, "disagree": 0}, "on_each_pair's_order": {"agree": 6, "disagree": 0}}, "HSE06 against r²SCAN": {"on_each_member's_sign": {"agree": 4, "disagree": 0}, "on_each_pair's_order": {"agree": 6, "disagree": 0}, "mean_difference": 0.0525, "mean_absolute_difference_as_percent_of_the_mean_size": 0.0, "mean_absolute_difference_in_changes_between_members_as_percent_of_their_mean_size": 0.8}, "PBEsol against r²SCAN": {"on_each_member's_sign": {"agree": 4, "disagree": 0}, "on_each_pair's_order": {"agree": 6, "disagree": 0}, "mean_difference": -0.04, "mean_absolute_difference_as_percent_of_the_mean_size": 0.0, "mean_absolute_difference_in_changes_between_members_as_percent_of_their_mean_size": 0.0}}}, {"quantity": "shift from free EtSH's C bonded to 2 H, C and S, in eV", "methods_and_checks": ["Plane-wave PAW DFT in VASP 6.6.1, as the difference of total energies with and without a core hole, corrected on a surface for the hole's periodic images. Each functional takes the same structure, which r²SCAN+rVV10 in our DFT code relaxed, mostly from a learned potential's proposal. Each element's binding energies are tied to one measured line, so the functionals' agreement on their size shows little, and it's their changes between members that test them. The runs have a frozen core, and on our test molecules r²SCAN's 2p shifts of Al, Si, P and S were on average 6 to 7% larger than all-electron PySCF's, by up to 0.6 eV, and some metals' were off by as large a share or more. A small shift whose initial- and final-state parts nearly cancel can be off by a larger one. A member with unlike atoms of an element gives the sort that its note names. Unless the quantity names an element, that atom can be of another element from one member to the next, as the one that binds comes first. Outside metals each face has its own zero, its vacuum level, so a change of binding energy between faces includes that of their potentials, and spectra wouldn't show it as it stands. Members can differ in their site and coverage, and their own records have the known errors."], "members": [{"member": "bare monoclinic HfO₂(-111)", "note": "1s of C in EtSH, bonded to 2 H, C and S; counted from free EtSH's C bonded to 2 H, C and S; its sort is unchecked against measurements", "r²SCAN": -0.6, "HSE06": -0.56, "PBEsol": -0.69}, {"member": "fluorinated monoclinic HfO₂(-111), with 18.3 F per nm²", "note": "1s of C in EtSH, bonded to 2 H, C and S; counted from free EtSH's C bonded to 2 H, C and S; its sort is unchecked against measurements", "r²SCAN": -0.01, "HSE06": 0.03, "PBEsol": -0.09}, {"member": "hydroxylated monoclinic HfO₂(-111), with 2.3 terminal OH and 2.3 bridging OH per nm²", "note": "1s of C in EtSH, bonded to 2 H, C and S; counted from free EtSH's C bonded to 2 H, C and S; its sort is unchecked against measurements", "r²SCAN": -1.09, "HSE06": -1.05, "PBEsol": -1.17}, {"member": "hydroxylated monoclinic HfO₂(-111), with 2.3 terminal OH, 2.3 bridging OH and 2.3 H₂O per nm²", "note": "1s of C in EtSH, bonded to 2 H, C and S; counted from free EtSH's C bonded to 2 H, C and S; its sort is unchecked against measurements", "r²SCAN": -0.96, "HSE06": -0.91, "PBEsol": -1.04}], "agreement": {"margin": 0.1, "all methods": {"on_each_member's_sign": {"agree": 3, "disagree": 0, "too_close_to_tell": 1}, "on_each_pair's_order": {"agree": 6, "disagree": 0}}, "HSE06 against r²SCAN": {"on_each_member's_sign": {"agree": 3, "disagree": 0, "too_close_to_tell": 1}, "on_each_pair's_order": {"agree": 6, "disagree": 0}, "mean_difference": 0.0425, "mean_absolute_difference_as_percent_of_the_mean_size": 6.4, "mean_absolute_difference_in_changes_between_members_as_percent_of_their_mean_size": 0.8}, "PBEsol against r²SCAN": {"on_each_member's_sign": {"agree": 3, "disagree": 0, "too_close_to_tell": 1}, "on_each_pair's_order": {"agree": 6, "disagree": 0}, "mean_difference": -0.0825, "mean_absolute_difference_as_percent_of_the_mean_size": 12.4, "mean_absolute_difference_in_changes_between_members_as_percent_of_their_mean_size": 0.8}}}, {"quantity": "shift from free EtSH's C bonded to 3 H and C, in eV", "methods_and_checks": ["Plane-wave PAW DFT in VASP 6.6.1, as the difference of total energies with and without a core hole, corrected on a surface for the hole's periodic images. Each functional takes the same structure, which r²SCAN+rVV10 in our DFT code relaxed, mostly from a learned potential's proposal. Each element's binding energies are tied to one measured line, so the functionals' agreement on their size shows little, and it's their changes between members that test them. The runs have a frozen core, and on our test molecules r²SCAN's 2p shifts of Al, Si, P and S were on average 6 to 7% larger than all-electron PySCF's, by up to 0.6 eV, and some metals' were off by as large a share or more. A small shift whose initial- and final-state parts nearly cancel can be off by a larger one. A member with unlike atoms of an element gives the sort that its note names. Unless the quantity names an element, that atom can be of another element from one member to the next, as the one that binds comes first. Outside metals each face has its own zero, its vacuum level, so a change of binding energy between faces includes that of their potentials, and spectra wouldn't show it as it stands. Members can differ in their site and coverage, and their own records have the known errors."], "members": [{"member": "bare monoclinic HfO₂(-111)", "note": "1s of C in EtSH, bonded to 3 H and C; counted from free EtSH's C bonded to 3 H and C; its sort is unchecked against measurements", "r²SCAN": -0.68, "HSE06": -0.67, "PBEsol": -0.74}, {"member": "fluorinated monoclinic HfO₂(-111), with 18.3 F per nm²", "note": "1s of C in EtSH, bonded to 3 H and C; counted from free EtSH's C bonded to 3 H and C; its sort is unchecked against measurements", "r²SCAN": 0.14, "HSE06": 0.16, "PBEsol": 0.09}, {"member": "hydroxylated monoclinic HfO₂(-111), with 2.3 terminal OH and 2.3 bridging OH per nm²", "note": "1s of C in EtSH, bonded to 3 H and C; counted from free EtSH's C bonded to 3 H and C; its sort is unchecked against measurements", "r²SCAN": -0.72, "HSE06": -0.7, "PBEsol": -0.79}, {"member": "hydroxylated monoclinic HfO₂(-111), with 2.3 terminal OH, 2.3 bridging OH and 2.3 H₂O per nm²", "note": "1s of C in EtSH, bonded to 3 H and C; counted from free EtSH's C bonded to 3 H and C; its sort is unchecked against measurements", "r²SCAN": -0.78, "HSE06": -0.76, "PBEsol": -0.86}], "agreement": {"margin": 0.1, "all methods": {"on_each_member's_sign": {"agree": 3, "disagree": 0, "too_close_to_tell": 1}, "on_each_pair's_order": {"agree": 3, "disagree": 0, "too_close_to_tell": 3}}, "HSE06 against r²SCAN": {"on_each_member's_sign": {"agree": 4, "disagree": 0}, "on_each_pair's_order": {"agree": 3, "disagree": 0, "too_close_to_tell": 3}, "mean_difference": 0.0175, "mean_absolute_difference_as_percent_of_the_mean_size": 3.0, "mean_absolute_difference_in_changes_between_members_as_percent_of_their_mean_size": 1.1}, "PBEsol against r²SCAN": {"on_each_member's_sign": {"agree": 3, "disagree": 0, "too_close_to_tell": 1}, "on_each_pair's_order": {"agree": 3, "disagree": 0, "too_close_to_tell": 3}, "mean_difference": -0.065, "mean_absolute_difference_as_percent_of_the_mean_size": 11.2, "mean_absolute_difference_in_changes_between_members_as_percent_of_their_mean_size": 3.6}}}, {"quantity": "shift from the substrate's own line, of a surface atom that the species has changed, in eV", "methods_and_checks": ["Plane-wave PAW DFT in VASP 6.6.1, as the difference of total energies with and without a core hole, corrected on a surface for the hole's periodic images. Each functional takes the same structure, which r²SCAN+rVV10 in our DFT code relaxed, mostly from a learned potential's proposal. Each element's binding energies are tied to one measured line, so the functionals' agreement on their size shows little, and it's their changes between members that test them. The runs have a frozen core, and on our test molecules r²SCAN's 2p shifts of Al, Si, P and S were on average 6 to 7% larger than all-electron PySCF's, by up to 0.6 eV, and some metals' were off by as large a share or more. A small shift whose initial- and final-state parts nearly cancel can be off by a larger one. A member with unlike atoms of an element gives the sort that its note names. Unless the quantity names an element, that atom can be of another element from one member to the next, as the one that binds comes first. Outside metals each face has its own zero, its vacuum level, so a change of binding energy between faces includes that of their potentials, and spectra wouldn't show it as it stands. Members can differ in their site and coverage, and their own records have the known errors."], "members": [{"member": "bare monoclinic HfO₂(-111)", "note": "4f7/2 of surface Hf bonded to 6 O, and to S of the species; its sort is unchecked against measurements", "r²SCAN": 0.15, "HSE06": 0.18, "PBEsol": 0.14}, {"member": "fluorinated monoclinic HfO₂(-111), with 18.3 F per nm²", "note": "4f7/2 of surface Hf bonded to 3 O and 4 F, and to S of the species; its sort is unchecked against measurements", "r²SCAN": 0.84, "HSE06": 0.88, "PBEsol": 0.81}, {"member": "hydroxylated monoclinic HfO₂(-111), with 2.3 terminal OH and 2.3 bridging OH per nm²", "note": "4f7/2 of surface Hf bonded to 6 O, and to S of the species; its sort is unchecked against measurements", "r²SCAN": 0.1, "HSE06": 0.12, "PBEsol": 0.1}, {"member": "hydroxylated monoclinic HfO₂(-111), with 2.3 terminal OH, 2.3 bridging OH and 2.3 H₂O per nm²", "note": "4f7/2 of surface Hf bonded to 6 O, and to S of the species; its sort is unchecked against measurements", "r²SCAN": 0.19, "HSE06": 0.22, "PBEsol": 0.18}], "agreement": {"margin": 0.1, "all methods": {"on_each_member's_sign": {"agree": 3, "disagree": 0, "too_close_to_tell": 1}, "on_each_pair's_order": {"agree": 3, "disagree": 0, "too_close_to_tell": 3}}, "HSE06 against r²SCAN": {"on_each_member's_sign": {"agree": 3, "disagree": 0, "too_close_to_tell": 1}, "on_each_pair's_order": {"agree": 3, "disagree": 0, "too_close_to_tell": 3}, "mean_difference": 0.03, "mean_absolute_difference_as_percent_of_the_mean_size": 9.4, "mean_absolute_difference_in_changes_between_members_as_percent_of_their_mean_size": 2.7}, "PBEsol against r²SCAN": {"on_each_member's_sign": {"agree": 3, "disagree": 0, "too_close_to_tell": 1}, "on_each_pair's_order": {"agree": 3, "disagree": 0, "too_close_to_tell": 3}, "mean_difference": -0.0125, "mean_absolute_difference_as_percent_of_the_mean_size": 3.9, "mean_absolute_difference_in_changes_between_members_as_percent_of_their_mean_size": 4.0}}}]}